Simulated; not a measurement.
{"series": "Nb on Ba's site in different crystals", "what_changes": "the host, in order of its band gap", "about": "These values are gathered from the members' own records, and the series may have further members that aren't given here. A pair of members is compared in the methods that have both. The methods disagree on it if two put it in opposite orders, each by more than any stated margin, and it's otherwise too close to tell if one is within that margin. Signs are counted likewise. A percentage is null where the mean size is within the margin. Agreement between methods doesn't show that they're right.", "quantities": [{"quantity": "formation energy from the elements at 0 K, with the Fermi level in mid-gap, in eV", "methods_and_checks": ["The guest comes from its element at 0 K, and any atom that it replaces returns to its own, so no compound limits their chemical potentials. The Fermi level is in the middle of HSE06's gap, and each method has its own lowest charge there. The elements have r²SCAN's structures and magnetic orders in each method, but for weak moments and moves worth under 0.05 eV, and any change that r²SCAN found in a larger supercell is added in each. Unless it's noted otherwise, the r²SCAN and rev-vdW-DF2 values are VASP's, shifted by our DFT code's difference from it on single points in r²SCAN. The HSE06 value comes from the same code and supercells as its levels, with no dispersion forces. The rev-vdW-DF2 value comes from single points in VASP on r²SCAN's structures and spins, at each charge within 0.5 eV of the lowest in r²SCAN. HSE06's and rev-vdW-DF2's formation energies haven't been checked against measurements."], "members": [{"member": "BaTiO3 (P4mm)", "note": "HSE06's value rests on elemental Nb, and a hybrid is poorly suited to a metal with partly filled d bands. The host is probably unstable at 0 K.", "r²SCAN": 0.53, "HSE06": 0.31, "rev-vdW-DF2": 0.99}, {"member": "BaTiO3 (R3m)", "note": "HSE06's value rests on elemental Nb, and a hybrid is poorly suited to a metal with partly filled d bands.", "r²SCAN": 1.38, "HSE06": 1.29, "rev-vdW-DF2": 1.81}], "agreement": {"margin": 0.1, "all methods": {"on_each_member's_sign": {"agree": 2, "disagree": 0}, "on_each_pair's_order": {"agree": 1, "disagree": 0}}, "HSE06 against r²SCAN": {"on_each_member's_sign": {"agree": 2, "disagree": 0}, "on_each_pair's_order": {"agree": 1, "disagree": 0}, "mean_difference": -0.155, "mean_absolute_difference_as_percent_of_the_mean_size": 16.2, "mean_absolute_difference_in_changes_between_members_as_percent_of_their_mean_size": 15.3}, "rev-vdW-DF2 against r²SCAN": {"on_each_member's_sign": {"agree": 2, "disagree": 0}, "on_each_pair's_order": {"agree": 1, "disagree": 0}, "mean_difference": 0.445, "mean_absolute_difference_as_percent_of_the_mean_size": 46.6, "mean_absolute_difference_in_changes_between_members_as_percent_of_their_mean_size": 3.5}}}]}